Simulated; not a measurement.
{"formula": "ScGaS3", "space_group": "Pnma", "property": "large polarons", "method": {"name": "r²SCAN, by Fröhlich's model and Feynman's solution of it, from the band masses, the Born charges and the vibrations at Γ", "program": "dft", "known_error": "In our tests on six simple semiconductors and halides, the electrons' coupling lay within 20% of the value that follows from measurements in five (listed by Devreese, arXiv:cond-mat/0004497) and was half of it in CuCl (whose measured phonon we took from memory), and holes, edges of d or f bands and compounds of Pb, Bi or Po weren't tested."}, "notes": ["Masses are in electron masses, at the polar phonons' energy from each band edge, and α is the Fröhlich coupling. The model leaves out short-range forces, which can trap a carrier whatever its α.", "Here k is in the reciprocal vectors of the cell that is given.", "The remaining notes are on the crystal's structure and ground state.", "The gap in r²SCAN is typically 20 to 30% too narrow, by our tests."], "values": {"electron_frohlich_coupling": 1.92, "electron_polaron_binding_meV": 86, "electron_polaron_mass_m_e": 2.5, "hole_frohlich_coupling": 1.81, "hole_polaron_binding_meV": 80, "hole_polaron_mass_m_e": 1.9, "mean_longitudinal_polar_phonon_meV": 44}, "structure": {"cell": {"a": 10.079, "b": 3.709, "c": 12.347}, "sites": [["Sc", "4c", 0.103, 0.25, 0.1149], ["Ga", "4c", 0.2689, 0.25, 0.7997], ["S", "4c", 0.0817, 0.25, 0.9017], ["S", "4c", 0.0995, 0.25, 0.3269], ["S", "4c", 0.2278, 0.25, 0.6181]], "relaxed_in": "r²SCAN", "starting_structure": "a guess, made by putting other elements into another crystal's structure, and relaxing or resizing it with learned potentials"}, "ground_state": {"method": "r²SCAN", "program": "dft", "energy_above_hull_meV_per_atom": 3, "magnetic_order": "none"}, "notes_on_the_results": {"notes": ["ε∞ is 5.45 and ε₀ is 10.1, and 1/ε∞ − 1/ε₀, as a mean over directions, is 0.0837. The longitudinal polar modes that screen most lie between 37 and 51 meV.", "Electrons, at the zone-boundary point k = (0, 0.5, 0): the conductivity mass is 1.7, and α uses ⟨√m⟩² = 1.7, over 2 bands. Summed over the polar modes, α is 1.92, and with a mean phonon of 44 meV the length √(ħ/2mω) is 7.3 Å. The polaron is bound by 86.0 meV, and its mass is 2.5. The bands' mixing, which is left out, would make the polaron heavier. By direction and band, the masses run from about 0.55 to 4.5 or more, so one mass stands for them only roughly. Another valley at Γ, 0.14 eV further from the gap, is left out.", "Holes, at Γ: the conductivity mass is 1.2, and α uses ⟨√m⟩² = 1.5. Summed over the polar modes, α is 1.81, and with a mean phonon of 43 meV the length √(ħ/2mω) is 7.7 Å. The polaron is bound by 80.4 meV, and its mass is 1.9. With the band's anisotropy, the coupling adds to the polaron's mass, to first order, as α = 2.45 would in a round band. By direction and band, the masses run from about 0.46 to 5.9 or more, so one mass stands for them only roughly.", "Each band within 0.12 eV of an edge is calculated out to 0.4 Å⁻¹ from it, and interpolated smoothly between the calculated directions. The conductivity mass is from the carriers' mean squared speed in those bands, by Boltzmann's weights. Their kT is set to two fifths of the phonons' energy, so that a parabolic band's current would be carried at that energy.", "For the coupling and the range of masses, a band is taken as a parabola in each direction, which understates α and the polaron's mass where it flattens further out. Where it doesn't reach the phonons' energy, the parabola is fitted where it comes nearest to that, and is rough. In the coupling, a split-off band counts by its Boltzmann factor at 300 K, or is left out if it's over 0.04 eV away and flat in some direction. A polaron's mass is the conductivity mass times the factor that Feynman's whole solution gives for the ellipsoid that best fits its band."]}, "run_times": {"this_property": ["r²SCAN DFPT Γ-point phonons, permittivity and Born charges with their ground state (20 atoms, 40 k-points, further k-points of its own for the field's response): 81 s on 16 vCPUs (AMD EPYC).", "r²SCAN single point with band energies, 2 runs (20 atoms, 20 k-points, bands at 56 k-points): 12 to 14 s each on 16 vCPUs (AMD EPYC).", "r²SCAN single point with band energies, 2 runs (20 atoms, 20 k-points, bands at 4 k-points): 12 to 13 s each on 4 vCPUs (AMD EPYC).", "r²SCAN single point with band energies (20 atoms, 20 k-points, bands at 338 k-points): 65 s on 16 vCPUs (Intel Xeon).", "Together these used 48 vCPU-minutes."]}}